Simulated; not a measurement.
{"formula": "Y2Pd4Al5", "space_group": "Fmmm", "property": "plasma frequency and Fermi velocity", "method": {"name": "r²SCAN", "program": "The DFT code and BoltzTraP2 26.3.1", "known_error": "In our tests on 28 metals, its plasma frequencies missed the measured ones by 13% in the median and were mostly too high, most of all in the magnets Fe and FeSn, at 1.7 and 2.6 times the measured."}, "notes": ["BoltzTraP2 interpolated the bands from 1197 irreducible k-points. The sums over the Fermi surface are at 300 K, without spin–orbit coupling. The plasma frequency is Drude's, unscreened. All electrons are taken to have one mean free path λ, which isn't calculated. Correlations that make electrons heavier are left out."], "structure": {"cell": {"a": 5.384, "b": 9.204, "c": 16.192}, "sites": [["Y", "8i", 0, 0, 0.3743], ["Pd", "16m", 0, 0.1614, 0.1299], ["Al", "4a", 0, 0, 0], ["Al", "8e", 0.25, 0.25, 0], ["Al", "8f", 0.25, 0.25, 0.25]], "relaxed_in": "r²SCAN", "starting_structure": "a calculated one from the Alexandria database"}, "values": {"plasma_frequency_eV": 3.54, "rms_fermi_velocity_1e5_m_per_s": 5.45, "resistivity_times_mean_free_path_1e-16_ohm_m2": 22.4, "lowest_plasma_frequency_eV": 3.41, "highest_plasma_frequency_eV": 3.67, "resistivity_times_mean_free_path_along_best_axis_1e-16_ohm_m2": 21.6, "resistivity_times_mean_free_path_along_worst_axis_1e-16_ohm_m2": 23.3}, "ground_state": {"method": "r²SCAN", "program": "dft", "energy_above_hull_meV_per_atom": 48, "magnetic_order": "none"}, "notes_on_the_results": {"notes": ["The plasma frequency is 3.67 eV along a, 3.54 along c and 3.41 along b, with a root mean square of 3.54. On their own k-mesh, these sums have 0.29 states per eV and atom at the Fermi level.", "The resistivity times λ is 21.6 × 10⁻¹⁶ Ω m² along a, 22.3 along c and 23.3 along b, with a harmonic mean of 22.4."]}, "run_times": {"this_property": ["r²SCAN single point with band energies, 7 runs (11 atoms, 240 k-points): from 8 s (bands at 72 k-points) to 25 s (bands at 1,197 k-points) on 16 vCPUs (AMD EPYC), summing to 1.7 min.", "BoltzTraP2, band interpolation and Boltzmann transport, 4 runs (11 atoms, 5 bands): from 5 s (72 irreducible k-points) to 11 s (1,197 irreducible k-points) on 4 vCPUs (AMD EPYC), summing to 29 s.", "Together these used 30 vCPU-minutes."]}}